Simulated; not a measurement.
{"formula": "Zr4C2Bi", "space_group": "R-3m", "property": "relaxed structure and formation energy", "method": {"name": "r²SCAN", "program": "dft", "known_error": "On alloys and other crystals with few anions or none in our tests, it missed measured formation enthalpies by 0.05 eV per atom and volumes by 1.5% on average. Its competing phases and elements may have used any of our builds. Put on one zero, their energies agreed within 0.13 meV per atom in nine of ten, but about one magnetic run in fifty ended in another state."}, "notes": ["A learned potential took the relaxation's first steps, and DFT finished it. No distortion of lower symmetry was looked for, except any that an order of spins or orbitals brings, so the crystal may be unstable against one.", "The values with spin–orbit coupling rest on a further run, with no atom moved and the spins started along c. All the others leave it out.", "The hull is built from a list of measured and predicted phases of these elements, in the same method. Most of those were relaxed by a learned potential and then loosely by DFT, which in a few left the potential's cell as it was.", "In our tests the cohesive energies of 22 transition metals missed by 0.4 eV per atom on average, and a compound carries its elements' errors in proportion.", "Without spin–orbit coupling, which lowers free atoms of Tl, Pb, Bi and Po, the cohesive energy is too high.", "The states at the Fermi level are averaged over about 0.1 eV.", "A label such as Zr1 counts that element's sites, in the structure's order.", "The formation energy is relative to ω-Zr (lower in r²SCAN than its usual form), graphite and rhombohedral Bi.", "Our list of phases has no other structure of this formula, so none was compared."], "caution": "Some of these results are doubtful; see the notes after them.", "structure": {"cell": {"a": 3.411, "c": 38.128}, "sites": [["Zr", "6c", 0, 0, 0.1296], ["Zr", "6c", 0, 0, 0.268], ["C", "6c", 0, 0, 0.4292], ["Bi", "3a", 0, 0, 0]], "relaxed_in": "r²SCAN", "before_relaxation": {"source": "a calculated one from the Alexandria database", "space_group": "R-3m", "cell": {"a": 3.416, "c": 38.337}, "sites": [["Zr", "6c", 0, 0, 0.1299], ["Zr", "6c", 0, 0, 0.2679], ["C", "6c", 0, 0, 0.4297], ["Bi", "3a", 0, 0, 0]]}}, "values": {"formation_energy_eV_per_atom": -0.707, "energy_above_hull_meV_per_atom": 95, "cohesive_energy_eV_per_atom": 6.46, "band_gap_eV": 0.0, "states_at_fermi_level_per_eV_per_atom": 0.43, "unenhanced_sommerfeld_coefficient_mJ_per_K2_per_mol_of_atoms": 1.02, "density_g_per_cm3": 7.75, "volume_Å3_per_atom": 18.29, "magnetic_order": "ferromagnetic", "kind_of_order_is_decided_in_this_method": false, "net_moment_μB_per_formula_unit": 0.47, "formation_energy_with_spin_orbit_eV_per_atom": -0.698, "band_gap_with_spin_orbit_eV": 0.0, "states_at_fermi_level_with_spin_orbit_per_eV_per_atom": 0.43, "dimensions_of_bonding": 3, "is_polar": false, "nearest_neighbours_Å": {"Zr–C": 2.29, "Zr–Bi": 3.17}, "neighbours": {"Zr1": "3 C at 2.35 Å and 12 Zr (3 at 3.15, 6 at 3.41 and 3 at 3.44 Å)", "Zr2": "3 C at 2.29 Å, 9 Zr (3 at 3.15 and 6 at 3.41 Å) and 3 Bi at 3.17 Å", "C": "6 Zr (3 at 2.29 and 3 at 2.35 Å) [CZr₆ octahedron, angles 85 to 96°]", "Bi": "6 Zr at 3.17 Å and 6 Bi at 3.41 Å [cuboctahedron]"}, "lowest_mixture_of_other_formulas": [{"formula": "Zr3CBi", "space_group": "Cmcm", "share_of_atoms": 0.595, "formation_energy_eV_per_atom": -0.712, "structure_is_from": "OQMD"}, {"formula": "Zr6C5", "space_group": "C2/m", "share_of_atoms": 0.262, "formation_energy_eV_per_atom": -0.975, "structure_is_from": "Alexandria"}, {"formula": "Zr3C2Bi", "space_group": "P6_3/mmc", "share_of_atoms": 0.143, "formation_energy_eV_per_atom": -0.856, "structure_is_from": "OQMD"}], "energy_above_that_mixture_meV_per_atom": 95}, "notes_on_the_results": {"notes": ["Through its 3 C, each Zr shares edges with 3 Zr, and corners with 9 Zr (Zr–C–Zr 93 to 177°). That count leaves out Bi.", "The magnetic order is undecided, since a rougher run with opposed spins, which are slight within the atomic spheres, ended near or below parallel spins and wasn't followed up. DFT often gives a metal weak moments that the real one lacks, so this one's may not be real."]}, "run_times": {"relaxation_and_ground_state": ["The learned potential PET-MAD, first guess at the structure, which DFT may not use (7 atoms): 17 s on 4 vCPUs (AMD EPYC).", "r²SCAN single point, 11 runs: from 9 s (7 atoms, 289 k-points, light settings) to 39 s (7 atoms, 675 k-points, spin-polarised) on 4 vCPUs (Intel Xeon), summing to 3.8 min.", "r²SCAN single point, 2 runs (14 atoms, spin-polarised, light settings): 15 s (150 k-points) and 28 s (196 k-points) on 16 vCPUs (Intel Xeon).", "r²SCAN relaxation (7 atoms, 361 k-points, spin-polarised, 5 steps): 20 s on 16 vCPUs (Intel Xeon).", "r²SCAN single point with band energies (7 atoms, 675 k-points, bands at 165 k-points, spin-polarised): 9 s on 16 vCPUs (AMD EPYC).", "r²SCAN single point with density of states (7 atoms, 169 k-points, 1,352-point k-mesh for the density of states, spin-polarised): 7 s on 16 vCPUs (AMD EPYC).", "r²SCAN+SOC single point with density of states (7 atoms, 169 k-points, 1,352-point k-mesh for the density of states): 20 s on 16 vCPUs (Intel Xeon).", "Together these used 43 vCPU-minutes."]}}